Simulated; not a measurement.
{"formula": "BiSiTe3", "space_group": "P-31m", "property": "electronic permittivity and Born charges", "method": {"name": "HSE06 perturbation theory, with the ions held, on the structure from r²SCAN+rVV10", "program": "dft", "known_error": "In our tests of HSE06 on 19 crystals without moments, the electronic permittivity was typically 2% from the measured one, and at worst 35% too low."}, "notes": ["The structure's stability wasn't tested in HSE06.", "The remaining notes are on the crystal's structure and ground state.", "The ground state's two gaps alone don't show whether spin–orbit coupling has inverted the bands.", "Without spin–orbit coupling, the gap in r²SCAN+rVV10 of a compound of Pb, Bi or Po can be far wider than the real one, as it is in PbTe and Bi₂Te₃.", "With spin–orbit coupling a gap in r²SCAN+rVV10 is usually too narrow, unless the bands are inverted, so it needn't be nearer the real one than the gap without."], "caution": "Some of these results are doubtful; see the notes after them.", "structure": {"cell": {"a": 7.294, "c": 7.307}, "sites": [["Bi", "2c", "1/3", "2/3", 0], ["Si", "2e", 0, 0, 0.1583], ["Te", "6k", 0.3265, 0, 0.2724]], "relaxed_in": "r²SCAN+rVV10", "starting_structure": "a calculated one, made by putting other elements into a structure from the Materials Project or the Crystallography Open Database and relaxing it with the learned potential PET-OMat"}, "values": {"electronic_permittivity": null, "refractive_index": null, "principal_refractive_indices": null, "birefringence": null, "reflectance_below_the_gap": null, "electronic_polarisability_Å3_per_formula_unit": null, "electronic_permittivity_tensor": null, "born_charges_e": null}, "ground_state": {"method": "r²SCAN+rVV10", "program": "dft", "energy_above_hull_meV_per_atom": 0, "magnetic_order": "none"}, "notes_on_the_results": {"notes": ["The numbers that follow are only as calculated, and are too unsure to count as results. The response to a field didn't converge with the k-points of our usual mesh, and no finer one was run.", "Electronic permittivity ε∞, with the ions held: 13.76 in the plane of a and b and 8.61 along c, with a mean of 12.04. Well below the gap and above the vibrations, the mean gives a refractive index of 3.470, and the birefringence is 0.776, with the lower index for a field along c.", "Born charges in e, as means over directions: Bi +5.19 (principal values +2.31, +6.63 and +6.63), Si +1.67 (principal values −0.29, +2.66 and +2.66), Te −2.29 (principal values −3.35, −3.14 and −0.37).", "Where the gap without exact exchange is narrow or closed, as it is here, HSE06's electronic permittivity can be far off.", "Spin–orbit coupling more than halves the gap in r²SCAN+rVV10, so these values, which leave it out, may be far off."]}, "run_times": {"this_property": ["HSE06 single point (10 atoms, 3×3×3 k-mesh): 44 s on 16 vCPUs (AMD EPYC).", "HSE06 DFPT permittivity and Born charges with their ground state (10 atoms, 3×3×3 k-mesh): 10 min on 16 vCPUs (AMD EPYC).", "Together these used 2.9 vCPU-hours."]}}